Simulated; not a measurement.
{"formula": "La2NiPd3Ga2", "space_group": "P3m1", "property": "orbital make-up of the electronic states", "method": {"name": "r²SCAN, with Löwdin's projections of the states", "program": "our DFT code", "known_error": "In our tests on 61 crystals, our DFT code and VASP agreed within 0.05 eV on a centre and 1 point on a share nine times in ten, but another choice of orbitals often changes a share by 10 to 60% of itself, and typically moves a centre by 0.1 eV, or by 0.3 for an early metal's d and 0.7 for a metal's p."}, "notes": ["Our DFT code projects the states on free atoms' orbitals, made orthogonal by Löwdin's method, and our own script averages over energy, so counts and shares are approximate.", "A shell's centre is the mean energy of the middle 80% of its filled states, over all its element's atoms, and its marks are the means around their 10% and 90% points. Its count includes its share of the bonds, so a formally empty shell has one too.", "Energies are from the Fermi level, and states are counted down to −12 eV, or −17 for La 5d, Ga 4s and Ga 4p. A shell may have gaps between its marks, so its centre is a mean and needn't be a level. Weight in a distant band can pull a mark far out, and the centre too.", "Densities of states are of both spins, and are converged to about 5%, except beside narrow peaks and in dips. Those at the Fermi level are averaged over about 0.1 eV, so beside a steep edge they take in its tail.", "The rest of the states lies in shells that aren't named, such as most elements' outer s, or in no orbital, as between the atoms. Most metals' empty p shells aren't projected on, so their neighbours' counts and shares take in part of that weight.", "The d shell of La is wide enough to take in part of the neighbours' states, so its weight in the filled states and at the Fermi level can be too high.", "The f shell of La is empty in the free atom, so its count is mixed in from other states, and its weight in the filled states and at the Fermi level depends much on the projection."], "values": {"filled_shells": {"La 5d": {"electrons_per_atom": 2.0, "centre_eV": -2.52, "lower_mark_eV": -5.9, "upper_mark_eV": -0.4}, "La 4f": {"electrons_per_atom": 0.2, "centre_eV": -2.17, "lower_mark_eV": -4.4, "upper_mark_eV": -0.3}, "Ni 3d": {"electrons_per_atom": 8.9, "centre_eV": -1.71, "lower_mark_eV": -3.0, "upper_mark_eV": -1.1}, "Pd 4d": {"electrons_per_atom": 9.2, "centre_eV": -3.52, "lower_mark_eV": -4.8, "upper_mark_eV": -2.2}, "Ga 4s": {"electrons_per_atom": 1.2, "centre_eV": -6.92, "lower_mark_eV": -8.1, "upper_mark_eV": -2.2}, "Ga 4p": {"electrons_per_atom": 2.2, "centre_eV": -2.83, "lower_mark_eV": -5.0, "upper_mark_eV": -0.5}}, "states_at_the_fermi_level_per_eV_per_atom": 0.54, "mean_states_per_eV_per_atom_in_ranges_from_the_fermi_level": {"−1.5 to 0 eV": 0.68, "−0.3 to 0 eV": 0.45, "0 to 0.3 eV": 0.64, "0 to 1.5 eV": 0.63}, "shares_at_the_fermi_level_percent": {"Ga 4p": 29, "La 5d": 27, "Pd 4d": 11, "Ni 3d": 11, "La 4f": 4, "Ga 4s": 2, "the rest": 15}, "states_at_the_fermi_level_per_eV_per_atom_of_its_element": {"La 5d": 0.59, "La 4f": 0.091, "Ni 3d": 0.47, "Pd 4d": 0.16, "Ga 4s": 0.043, "Ga 4p": 0.63}}, "structure": {"cell": {"a": 4.367, "c": 9.72}, "sites": [["La", "1a", 0, 0, 0], ["La", "1b", "1/3", "2/3", 0.489], ["Ni", "1a", 0, 0, 0.2942], ["Pd", "1a", 0, 0, 0.6798], ["Pd", "1b", "1/3", "2/3", 0.185], ["Pd", "1b", "1/3", "2/3", 0.8125], ["Ga", "1c", "2/3", "1/3", 0.2562], ["Ga", "1c", "2/3", "1/3", 0.7449]], "relaxed_in": "r²SCAN", "starting_structure": "a calculated one from the Open Quantum Materials Database"}, "ground_state": {"method": "r²SCAN", "program": "our DFT code", "energy_above_hull_meV_per_atom": 46, "magnetic_order": "none"}, "notes_on_the_results": {"notes": ["Within 1.5 eV of the Fermi level the density of states, per eV and atom and averaged over about 0.1 eV, is highest (1.87) at the lower end of that range. Within 1.5 eV of the Fermi level it is lowest (0.26) at +1.45 eV."]}, "run_times": {"this_property": ["Our DFT code, r²SCAN single point with density of states (8 atoms, 324 k-points, 2,023-point k-mesh for the density of states): 32 s on 16 vCPUs (AMD EPYC)."]}}